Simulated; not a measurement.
{"formula": "MgZn7Se8", "space_group": "F-43m", "property": "surface energy and band edges", "of": {"face": "(1 0 0)", "termination": "half a plane of Zn, with 4 Se at 1.41 Å beneath it as cut"}, "method": {"name": "r²SCAN on a slab, with HSE06 for the band edges that are marked so", "program": "dft", "known_error": "In our tests on ten faces, ionisation energies were on average 0.4 eV off in HSE06 and 0.8 in r²SCAN, and up to 1.1 and 1.7 too low (MgO), and seven faces' affinities 0.3 and 0.4 eV off on average, and up to 0.9 and 1.2; the surface energy is untested."}, "notes": ["The cut leaves half of one plane on each side, and a face that ends in a whole plane can have very different values.", "The cut breaks 12.3 Zn–Se (2.45 to 2.47 Å) bonds per nm², for the two new faces together.", "The slab is bare and stoichiometric. A learned potential (PET-OMat) chose its cut and starting positions, from which r²SCAN relaxed it, with its middle held. A reconstruction may have been missed.", "The remaining notes are on the crystal's structure and ground state.", "The gap in r²SCAN is typically 20 to 30% too narrow, by our tests."], "caution": "Some of these results are doubtful; see the notes after them.", "values": {"surface_energy_J_per_m2": 0.57, "ionisation_energy_eV": 5.75, "electron_affinity_eV": 3.8, "ionisation_energy_hse06_eV": 6.07, "electron_affinity_hse06_eV": 3.58, "gap_at_face_eV": 1.95, "tensile_surface_stress_averaged_over_directions_N_per_m": -0.3, "outer_atoms_move_out_from_slab_middle_A": {"Zn": -1.21}}, "structure": {"cell": {"a": 11.402}, "sites": [["Mg", "4a", 0, 0, 0], ["Zn", "4b", 0.5, 0.5, 0.5], ["Zn", "24g", 0, 0.25, 0.25], ["Se", "16e", 0.128, 0.128, 0.128], ["Se", "16e", 0.6251, 0.6251, 0.6251]], "relaxed_in": "r²SCAN", "starting_structure": "an ordered model of a disordered alloy, made by putting other elements into a structure from the Materials Project or the Crystallography Open Database and relaxing it with the learned potential PET-OMat", "slab": {"atoms": 48, "thickness_A": 17.1, "surface_cell": {"a": 8.06, "b": 8.06, "gamma": 90.0}}}, "ground_state": {"method": "r²SCAN", "program": "dft", "energy_above_hull_meV_per_atom": 9, "magnetic_order": "none"}, "notes_on_the_results": {"notes": ["Relaxing moves Zn atoms by up to 1.2 Å, so the values are of a face that has rearranged, and may no longer end as it was cut."]}, "run_times": {"this_property": ["The learned potential PET-OMat, first guess at the structure, which DFT may not use (16 atoms): 13 s on 4 vCPUs (AMD EPYC).", "The learned potential PET-OMat, screening and relaxations of candidate slabs, 4 runs (at most 128 atoms): from 60 s (1 face) to 2.3 min (7 faces) on 16 vCPUs, summing to 5.7 min.", "r²SCAN single point, 16 runs: from 16 s (16 atoms, 66 k-points) to 13 min (128 atoms, 21 k-points, cell with vacuum) on 16 vCPUs (AMD EPYC), summing to 52 min.", "r²SCAN single point, 5 runs: from 19 s (16 atoms, 36 k-points) to 58 s (16 atoms, 90 k-points) on 4 vCPUs (AMD EPYC), summing to 2.6 min.", "r²SCAN relaxation in a fixed cell, 4 runs (4 k-points, cell with vacuum): from 15 s (32 atoms, 4 steps) to 48 s (80 atoms, 4 steps) on 16 vCPUs (AMD EPYC), summing to 1.9 min.", "r²SCAN single point with band energies, 2 runs (cell with vacuum): 41 s (48 atoms, 9 k-points, bands at 11 k-points) and 3.0 min (80 atoms, 6 k-points, bands at 14 k-points) on 16 vCPUs (AMD EPYC).", "r²SCAN single point with band energies (16 atoms, 3×3×3 k-mesh, bands at 1 k-point): 11 s on 4 vCPUs (AMD EPYC).", "HSE06 single point (16 atoms, 3×3×3 k-mesh): 15 s on 16 vCPUs (AMD EPYC).", "HSE06 single point, 2 runs (4 k-points, cell with vacuum): 6.5 min (32 atoms) and 42 min (48 atoms) on 16 vCPUs (AMD EPYC).", "Together these used 30 vCPU-hours.", "These runs were for 6 cuts of its faces together."]}}